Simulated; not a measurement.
{"formula": "Ba2SmInTe5", "space_group": "Cmc2_1", "property": "band gap under pressure", "method": {"name": "r²SCAN+rVV10, from cells of slightly less and more volume with the shape and atoms relaxed, at 0 K", "program": "our DFT code", "known_error": "In our tests of r²SCAN on nine mostly stiff crystals without moments, the gap's dE/d ln V was on average 1.0 eV from the measured one and its dE/dP 7 meV per GPa, though a soft crystal's error per GPa can be many times that; none of those tests used our PAW files with 4f in the core."}, "notes": ["With 4f held in the core, the band edges are those of the other electrons, and the real crystal may have a 4f level between them.", "The slopes leave out spin–orbit coupling, which can change them.", "The remaining notes are on the crystal's structure and ground state.", "Sm is calculated as trivalent, with its 4f electrons held in the core, so their moment and levels are left out. Its PAW file is pslibrary's, regenerated with an added f projector that was set by agreement with VASP.", "Sm's empty 4f level may really lie below the conduction band, and narrow the gap.", "Without spin–orbit coupling, a narrow gap in r²SCAN+rVV10 of a compound of Sb, Te, Hg or Tl can be too wide as well as too narrow.", "With spin–orbit coupling a gap in r²SCAN+rVV10 is usually too narrow, so it needn't be nearer the real one than the gap without.", "The ground state's values with spin–orbit coupling are our DFT code's without it, plus the changes that VASP finds in r²SCAN, since our DFT code can't add it with our PAW files that hold 4f electrons in the core."], "caution": "Some of these results are doubtful; see the notes after them.", "structure": {"cell": {"a": 4.571, "b": 20.313, "c": 14.19}, "sites": [["Ba", "4a", 0, 0.1186, 0], ["Ba", "4a", 0, 0.1292, 0.3657], ["Sm", "4a", 0, 0.2091, 0.6646], ["In", "4a", 0, 0.4437, 0.2482], ["Te", "4a", 0, 0.0474, 0.6315], ["Te", "4a", 0, 0.2923, 0.018], ["Te", "4a", 0, 0.3107, 0.3204], ["Te", "4a", 0, 0.358, 0.6808], ["Te", "4a", 0, 0.4959, 0.9205]], "relaxed_in": "r²SCAN+rVV10", "starting_structure": "a measured one from the Crystallography Open Database"}, "values": {"gap_slope_with_pressure_meV_per_GPa": -26.8, "gap_slope_with_log_volume_eV": 0.86, "least_direct_gap_slope_with_log_volume_eV": 0.86, "hydrostatic_bulk_modulus_GPa": 32.0}, "ground_state": {"method": "r²SCAN+rVV10", "program": "our DFT code", "energy_above_hull_meV_per_atom": 0, "band_gap_eV": 1.01, "band_gap_with_spin_orbit_eV": 0.79, "magnetic_order_without_4f_moments": "none"}, "notes_on_the_results": {"notes": ["With 2% less and more volume (steps of 0.02 in ln V), and the shape and atoms relaxed, the pressure changes by +0.67 and −0.61 GPa, which is a bulk modulus of 32.0 GPa. Each 1% of volume changes a by 0.20%, b by 0.45% and c by 0.35%.", "The r²SCAN+rVV10 gap changes by −17 meV when squeezed and by +18 meV when stretched, so dE/d ln V is 0.86 eV and dE/dP is −26.8 meV per GPa.", "The gap stays direct, so the least direct gap has nearly the same slope.", "A slope of under 1 eV in the volume is within the method's error, so even its sign is unsure.", "The remaining notes are on the crystal's structure and ground state.", "The ground state's band edges weren't searched for again with spin–orbit coupling, so its gap with that may be too wide."]}, "run_times": {"this_property": ["Our DFT code, r²SCAN+rVV10 relaxation in a fixed cell, 6 runs (18 atoms, 81 k-points): from 32 s (1 step) to 2.2 min (6 steps) on 16 vCPUs, summing to 8.9 min.", "Our DFT code, r²SCAN+rVV10 single point with band energies, 3 runs (18 atoms, bands at 21 k-points): from 11 s (20 k-points) to 27 s (40 k-points) on 16 vCPUs, summing to 55 s.", "Together these used 2.6 vCPU-hours."]}}